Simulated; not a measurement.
{"film": "amorphous In–Ga–Zn oxide (In:Ga:Zn = 2:1:3)", "defect": "two H in an oxygen vacancy", "method": "Plane-wave PAW DFT in VASP 6.6.1, with the potentials In_d, Ga_d_GW, Zn, O and H, at 450 eV, in a periodic amorphous cell of about 72 metal atoms, made self-consistent at the one k-point (¼, ¼, ¼). Each run begins with a rough one in PBEsol, which in a charged cell gives a BRMIX warning, as it starts from neutral atoms. Every run is a single point at a structure that r²SCAN relaxed in our DFT code, in a cell that a learned potential had quenched. A defect's structure is a minimum from a search about one site. It needn't be the lowest there, nor its charge the stable one. The cell has one defect for about 100 O, and a uniform background cancels any charge. Its O are matched to the perfect film's by the least movement, which also names any vacant site, and a distance from the defect is from the nearest of that site and its H. r²SCAN and LAK are meta-GGAs, and HSE06 is a screened hybrid. A quadrupole coupling, as NMR sees it, is C_Q = eQV_zz/h, where V_zz is the largest principal value in size of the electric field gradient at the nucleus, with the atoms at rest and no spin. η is that tensor's asymmetry, from 0 to 1, and near 1 the sign of C_Q means little. Q is 2.85783 for ²H, −25.58 for ¹⁷O, 772 for ¹¹⁵In, 107 for ⁷¹Ga and 122 for ⁶⁷Zn, in mb (Pyykkö, Mol. Phys. 116, 1328, 2018), the last good to 8%. The cores are frozen, so their polarisation is left out. The atoms described are any H, any hydroxyl's O, the nearest metal to any H on metal and, where electrons are trapped, the nearby metal or pair of metals whose spheres gain most s electrons in r²SCAN. Beside an H, those must also match the metals that hold the electrons in our DFT code. If that leaves no O or no metal, the most changed one is added, which is that within 4 Å whose 1s level the defect moves most, up or down. In, Ga and Zn count as bonded to O within 2.65, 2.35 and 2.5 Å, and to H within 2.45, 2.2 and 2.25, and H to O within 1.3.", "film's_making": "The film is modelled by 7 cubic, periodic and stoichiometric cells of 162 atoms, with no surface and no hydrogen of their own. A learned potential cooled each from a melt, at 10 K/ps from 1,900 to 700 K, at no pressure. 3 more of this film's cells were dropped for beginning to crystallise. r²SCAN relaxed the cells to zero pressure, though a cube keeps a shear stress of about 1 GPa, and aged them: it put a vacancy (neutral, and +2) or a proton at each O, or a hydride beside each metal atom, relaxed, undid that and relaxed again, and kept any form that was over 0.04 eV lower with no O–O or metal–metal bond. A wider search can still find lower ones. A sputtered or ALD film isn't made so, and its structure may differ.", "known_errors": "Against PySCF's r²SCAN with all electrons in 11 small molecules, the gradients at In, Ga and Zn were on average 10 to 12% too small with the usual potentials, and 2 to 4% with semicore ones, which free the next s and p shells. With either they were about 4% too small at O, and 3% too large at H. In four cells of amorphous InGaZnO₄, semicore potentials raised In's by 10%, Ga's by 9% and Zn's by 4%. No value here is corrected for that. In five defects' cells with the usual potentials, a cutoff of 600 eV or four k-points moved an element's in r²SCAN by under 1% on average. No larger cell was tried, and no second code has repeated a film.", "lab_check": "Against seven measured couplings of Zn, Ga and O in crystalline oxides and hydroxides, r²SCAN's median miss was 20%, which misses our bar of 15%, LAK's 20% and HSE06's 18%. r²SCAN's were 20 to 26% too small at three Ga, 43% at the one Zn, and up to 17% too large at three O. With semicore potentials, which we tried afterwards, its median miss was 18%. We found none at In or H, or in a film.", "series": "Quadrupole couplings: pairs of H in oxygen vacancies in amorphous In–Ga–Zn oxide (In:Ga:Zn = 2:1:3)", "cell": {"name": "cell 3, site 135", "atoms_with_no_defect": "In24 Ga12 Zn36 O90", "side_Å": 12.69, "film's_density_g/cm³": 6.06}, "charge": "+2", "hydrogen_is": "one H on metal and a hydroxyl", "metals_about_the_vacant_site_in_the_perfect_film": "In4", "atoms_within_4_Å_of_the_defect_or_described_below,_by_their_numbers_in_this_cell,_xyz_in_Å": "the vacant site: -0.39 -0.21 0.40; H 161: 0.00 0.00 0.00; H 162: 1.93 0.37 -1.38; O 102: 2.25 -0.43 -1.82; In 6: -0.63 -0.33 -1.75; In 2: 1.36 0.85 1.33; O 109: 1.62 2.27 -0.38; Zn 46: 4.14 -0.30 -1.37; O 83: -2.77 -0.42 0.45; Zn 64: 2.20 0.22 -3.80; In 14: -1.82 -1.73 1.76; O 145: 0.39 0.86 -3.28; O 88: 2.12 -1.11 1.14; O 87: -1.42 1.75 -1.47; O 155: 0.00 -2.34 -1.39; O 117: 4.44 1.60 -1.76; O 101: -0.19 2.28 1.73; Zn 47: 3.60 2.37 -0.21; In 18: 0.41 2.71 -2.07; Zn 71: 1.54 -2.42 -0.12; In 20: -1.74 2.54 0.40; O 139: -0.19 -2.52 2.73; O 97: 2.21 3.26 -3.02; O 136: -2.19 -0.16 3.21; Zn 38: -0.91 1.38 3.30; O 144: 0.83 0.45 3.46; Zn 39: 1.25 -2.58 -2.95; O 75: 3.39 1.45 1.60; Zn 56: -3.58 -0.51 -1.31; O 111: 1.70 -1.58 -4.50; O 135: 4.99 -0.52 0.47; Zn 63: -3.67 0.58 1.89; O 77: -2.29 -0.94 -2.82; O 138: 3.60 1.21 -4.65; O 73: -1.90 -3.68 0.78; O 84: 4.98 -1.88 -2.02; Zn 54: -1.39 -3.72 -1.08; O 133: 2.39 -3.53 -1.68", "about_this_form": ["The perfect film here is a lower form of the cell, to which the search for this defect led.", "The film doesn't go back once this defect is undone, so its changes include a lasting rearrangement."], "nuclei": [{"nucleus": "²H of atom 161", "is": "an H on metal", "neighbours_(and_how_many_O_each_metal_has)": "In at 1.89 Å (4 O), In at 2.09 Å (5 O); nearest O at 2.65 and 2.69 Å", "C_Q_MHz": {"r²SCAN": 0.051, "LAK": 0.054, "HSE06": 0.053}, "η": {"r²SCAN": 0.07, "LAK": 0.06, "HSE06": 0.08}}, {"nucleus": "²H of atom 162", "is": "a hydroxyl's H", "neighbours_(and_how_many_O_each_metal_has)": "nearest O at 0.971 and 2.17 Å; its O has Zn at 1.94 Å (4 O), Zn at 2.08 Å (4 O)", "C_Q_MHz": {"r²SCAN": 0.282, "LAK": 0.282, "HSE06": 0.284}, "η": {"r²SCAN": 0.04, "LAK": 0.04, "HSE06": 0.04}}, {"nucleus": "¹⁷O of atom 102", "is": "a hydroxyl's O", "neighbours_(and_how_many_O_each_metal_has)": "Zn at 1.94 Å (4 O), Zn at 2.08 Å (4 O); H at 0.971 Å", "from_the_defect_Å": 0.97, "in_the_perfect_film": "Zn at 1.92 Å (4 O), Zn at 2.04 Å (4 O), Zn at 2.07 Å (4 O), In at 2.38 Å (6 O)", "moved_from_there_Å": 0.27, "in_the_perfect_film_in_r²SCAN": {"C_Q_MHz": -2.61, "η": 0.92}, "C_Q_MHz": {"r²SCAN": -6.39, "LAK": -6.78, "HSE06": -6.41}, "η": {"r²SCAN": 0.26, "LAK": 0.22, "HSE06": 0.26}}, {"nucleus": "¹¹⁵In of atom 6", "is": "the nearest metal to an H on metal", "neighbours": "O at 2.07, 2.14, 2.19 and 2.24 Å; H at 1.89 Å; nearest metal Zn at 2.99 Å", "from_the_defect_Å": 1.89, "in_the_perfect_film": "O at 2.13, 2.16, 2.18, 2.22, 2.33 and 2.38 Å; nearest metal Zn at 3.04 Å", "moved_from_there_Å": 0.33, "in_the_perfect_film_in_r²SCAN": {"C_Q_MHz": 125, "η": 0.9}, "C_Q_MHz": {"r²SCAN": 271, "LAK": 269, "HSE06": 284}, "η": {"r²SCAN": 0.57, "LAK": 0.57, "HSE06": 0.56}}], "other_atoms_within_4_Å": {"columns": "the atom (and its neighbours), its distance from the defect in Å, C_Q in MHz in the perfect film in r²SCAN, the same here in r²SCAN, LAK and HSE06, and η here in r²SCAN", "rows": ["In 2 (5 O and 1 H, was 6 O) 2.09 146 -160 -159 -170 0.56", "O 109 (In2Zn2) 2.17 2.21 -2.39 -2.21 -2.55 0.60", "Zn 46 (4 O) 2.31 23.7 24.0 24.3 24.2 0.52", "O 83 (InZn2, was In2Zn2) 2.39 1.89 4.32 4.00 4.53 0.69", "Zn 64 (4 O) 2.44 -20.8 -21.3 -21.7 -22.4 0.80", "In 14 (5 O, was 6 O) 2.49 155 269 267 286 0.89", "O 145 (In2Zn2) 2.50 -1.74 -2.16 -2.08 -2.24 0.60", "O 88 (InGaZn, was In2GaZn) 2.65 3.55 4.58 4.33 4.75 0.30", "O 87 (In3Zn) 2.69 1.95 -1.79 -1.71 -1.91 0.79", "O 155 (InZn3) 2.72 -1.74 -1.91 -1.81 -1.98 0.53", "O 117 (In2Zn2) 2.82 2.49 2.72 2.59 2.80 0.45", "O 101 (In2Zn2) 2.84 1.63 1.82 1.60 1.97 0.89", "Zn 47 (4 O) 2.86 27.4 24.1 24.6 24.3 0.39", "In 18 (6 O) 2.87 185 225 225 237 0.04", "Zn 71 (4 O) 2.87 -25.1 -22.3 -22.8 -23.2 0.99", "In 20 (4 O, was 5 O) 3.06 258 345 341 366 0.86", "O 139 (In2Zn) 3.29 3.55 4.65 4.31 4.90 0.60", "O 97 (In2Zn2) 3.34 3.44 3.53 3.38 3.67 0.43", "O 136 (In2Zn2, was In2Zn) 3.34 -4.25 -3.40 -3.22 -3.58 0.60", "Zn 38 (4 O) 3.35 21.6 20.3 20.8 20.5 0.60", "O 144 (In2Zn2) 3.37 3.24 3.03 2.82 3.22 0.67", "Zn 39 (4 O) 3.42 -30.0 34.4 35.1 34.9 0.82", "O 75 (In3Zn) 3.49 2.66 2.47 2.35 2.60 0.43", "Zn 56 (4 O) 3.63 13.9 15.8 16.2 16.3 0.64", "O 111 (Zn4) 3.68 -1.97 2.78 2.55 2.90 0.69", "O 135 (InGaZn2) 3.69 1.32 1.39 1.36 1.43 0.57", "Zn 63 (4 O) 3.69 18.0 26.6 27.0 27.3 0.48", "O 77 (In2Zn) 3.75 4.06 -3.72 -3.48 -3.99 0.76", "O 138 (InZn2) 3.77 4.46 4.63 4.35 4.78 0.58", "O 73 (InZn3) 3.80 -1.64 -1.73 -1.71 -1.69 0.47", "O 84 (InGaZn2) 3.85 2.55 -2.97 -2.77 -3.12 0.89", "Zn 54 (4 O) 3.93 -14.8 -12.4 -12.6 -13.2 0.77", "O 133 (In2Zn2) 3.94 2.34 1.97 1.82 2.11 0.58"]}, "run_times": ["r²SCAN ground state, with core levels and field gradients, in VASP, 2 runs (162 to 163 atoms): 564 to 847 s each on 16 vCPUs (Intel Xeon).", "LAK ground state, with core levels and field gradients, in VASP (163 atoms): 561 s on 16 vCPUs (Intel Xeon).", "HSE06 ground state, with core levels and field gradients, in VASP (163 atoms): 3,460 s on 16 vCPUs (AMD EPYC)."]}